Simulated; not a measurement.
{"formula": "AuInS", "space_group": "P2_1/c", "property": "point defect", "of": {"defect": "Au vacancy"}, "method": {"name": "HSE06 supercell at one k-point, with the atoms held where r²SCAN left them after a search in PBEsol, and corrected for its size", "program": "VASP 6.6.1, with our DFT code for the band gap and the permittivities, and pydefect 0.10.1 for the correction"}, "notes": ["Charges from +1 to −1 were calculated, in a supercell of 48 atoms whose images lie 9.9 Å apart. There, at one mean-value k-point, away from Γ, VASP relaxed nine defect structures with PBEsol, and then, with r²SCAN, the best at each charge that the defect held. A relaxation stops, often at its first step in the second functional, once it is predicted to gain under 4 meV more in the first or 8 meV in the second, and that gain is counted. One that runs out of steps may have up to 50 meV left. The size correction (after Kumagai and Oba) uses a static permittivity of 12 to 25 by axis.", "The remaining notes are on the crystal's structure and ground state.", "The gap in r²SCAN is typically 20 to 30% too narrow, by our tests."], "values": {"host_band_gap_eV": 1.39, "stable_charges": [1, -1], "transition_levels": [{"charges": "+1/-1", "above_valence_band_eV": 0.65, "below_conduction_band_eV": 0.73}]}, "structure": {"cell": {"a": 6.608, "b": 6.419, "c": 7.206, "beta": 114.58}, "sites": [["Au", "4e", 0.2342, 0.2417, 0.2561], ["In", "4e", 0.3674, 0.6139, 0.1963], ["S", "4e", 0.1397, 0.6263, 0.8017]], "relaxed_in": "r²SCAN", "starting_structure": "a calculated one from the Alexandria database"}, "ground_state": {"method": "r²SCAN", "program": "our DFT code", "energy_above_hull_meV_per_atom": 42, "magnetic_order": "none"}, "notes_on_the_results": {"notes": ["VASP then ran HSE06 on two of the defect's structures and on the perfect cell, with the atoms held. Those are the states that were stable in r²SCAN or might become so, and the hybrid hasn't tested any other charge. The valence-band top is the perfect cell's highest level, moved by r²SCAN's step from its k-point to the true top, and the gap of 1.4 eV is HSE06's by our DFT code. These values leave out spin–orbit coupling, which hardly changes the ground state's gap.", "As the Fermi level rises through the gap, the defect's charge goes from +1 to −1. (+1/−1) lies 0.65 eV above the valence-band top and 0.73 eV below the conduction-band bottom. It takes more than one electron at once (negative U), and there the charge 0 lies 0.63 eV higher by a hydrogen-like estimate.", "Counting from the valence-band top, the study from r²SCAN's energies, in the same gap, has (+1/−1) at 0.57 eV.", "At a charge of −1, its 2 nearest S (at first 2.49 Å away) move about 0.1 Å inwards, and its 2 nearest In (at first 2.64 Å away) move about 0.25 Å inwards. At a charge of +1, its 2 nearest S (at first 2.49 Å away) move about 0.15 Å inwards, and its 2 nearest In (at first 2.64 Å away) move about 0.45 Å outwards."], "on_the_method": {"known_error": "This sort of defect wasn't checked systematically, but donors' levels deeper than 0.1 eV were 0.3 eV from measured ones on average, and anion vacancies' 0.5 eV."}}, "run_times": {"this_property": ["Our DFT code, r²SCAN single point (12 atoms, 36 k-points): 12 s on 4 vCPUs (Intel Xeon).", "Our DFT code, HSE06 single point with band energies (12 atoms, 64 k-points, bands at 7 k-points): 3.3 min on 16 vCPUs (AMD EPYC).", "Our DFT code, r²SCAN single point with band energies (12 atoms, 80 k-points, bands at 4 k-points): 20 s on 4 vCPUs (Intel Xeon).", "Our DFT code, r²SCAN DFPT Γ-point phonons, permittivity and Born charges with their ground state (12 atoms, 90 k-points, 7×7×7 k-mesh for the density and further k-points of its own for the field's response): 2.1 min on 16 vCPUs (AMD EPYC).", "pydefect, finite-size charge corrections, 10 runs: 2 to 5 s each on 4 vCPUs, summing to 29 s.", "Its runs, timed or not, include those on the perfect crystal, and the semilocal search for the defect's structures."]}}